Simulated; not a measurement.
{"formula": "BaIn2As2", "space_group": "P2/m", "property": "effective masses", "method": {"name": "r²SCAN+rVV10 without spin–orbit coupling or phonons, as the bare bands' conductivity masses, averaged over each edge's carriers at 300 K", "program": "The DFT code and BoltzTraP2 26.3.1", "known_error": "In our tests against HSE06 with spin–orbit coupling, r²SCAN's mean masses were 8% off for the electrons of 12 semiconductors and 13% off for the holes of nine, which were mostly too light."}, "notes": ["A carrier's mass is the harmonic mean over directions.", "The distance to the next band is the least at one k-point, among the states within 0.1 eV of the edge.", "Coordinates of k are in the reciprocal axes of the conventional cell."], "caution": "The crystal's structure or ground state is in some doubt; see the notes after the results.", "structure": {"cell": {"a": 10.304, "b": 4.31, "c": 13.369, "beta": 95.61}, "sites": [["Ba", "1a", 0, 0, 0], ["Ba", "1g", 0.5, 0, 0.5], ["Ba", "2n", 0.1855, 0.5, 0.2859], ["In", "2m", 0.1157, 0, 0.569], ["In", "2m", 0.3936, 0, 0.0582], ["In", "2n", 0.2023, 0.5, 0.833], ["In", "2n", 0.4125, 0.5, 0.7231], ["As", "2m", 0.0558, 0, 0.7639], ["As", "2m", 0.4274, 0, 0.2611], ["As", "2n", 0.2333, 0.5, 0.0347], ["As", "2n", 0.2702, 0.5, 0.5376]], "relaxed_in": "r²SCAN+rVV10", "starting_structure": "a calculated one from the Open Quantum Materials Database"}, "values": {"electron_mass_mₑ": 0.13, "electron_masses_by_direction_mₑ": {"at 6° from c": 0.28, "across that direction": 0.1}, "electron_density_of_states_mass_mₑ": 0.13, "effective_density_of_conduction_states_at_300_K_per_cm3": 1.2e+18, "conduction_bottom_at": "zone-boundary point k = (0.5, 0, −0.5)", "distance_to_the_next_conduction_band_eV": 0.23, "hole_mass_mₑ": 0.35, "hole_masses_by_direction_mₑ": {"at 15° from a": 0.16, "along b": 0.63, "at 15° from the normal to the ab plane": 1.6}, "hole_density_of_states_mass_mₑ": 0.46, "effective_density_of_valence_states_at_300_K_per_cm3": 7.9e+18, "valence_top_at": "zone-boundary point k = (0.5, 0, −0.5)", "distance_to_the_next_valence_band_eV": 0.19}, "ground_state": {"method": "r²SCAN+rVV10", "program": "dft", "energy_above_hull_meV_per_atom": 0, "magnetic_order": "none"}, "notes_on_the_results": {"notes": ["The remaining notes are on the crystal's structure and ground state.", "In r²SCAN+rVV10, a gap as narrow as this crystal's is often half the real one, or less."]}, "run_times": {"this_property": ["r²SCAN+rVV10 single point with band energies, 6 runs (20 atoms, 48 k-points): from 19 s (bands at 32 k-points) to 57 s (bands at 320 k-points) on 16 vCPUs (AMD EPYC), summing to 3.9 min.", "BoltzTraP2, band interpolation and Boltzmann transport (20 atoms, 5 bands, 528 irreducible k-points): 14 s on 4 vCPUs (AMD EPYC).", "Together these used 64 vCPU-minutes."]}}